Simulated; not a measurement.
{"formula": "V2Fe3Al3", "space_group": "Immm", "property": "electric field gradients and quadrupole couplings", "method": {"name": "r²SCAN", "program": "dft", "known_error": "In our tests on 74 crystals, none a known magnet or with a U, 83 quadrupole couplings lay typically 10% from the measured ones, but small ones can be far off, and in four salts with nearly degenerate d orbitals Fe's Mössbauer splittings were mostly 1.6 to 3 times too large."}, "notes": ["The gradients are for atoms at rest. Vzz is the tensor's principal value of largest size. A coupling is the size of eQVzz/h, for the isotope's tabulated quadrupole moment Q (Stone, IAEA, INDC(NDS)-0833, 2021). A site's number counts its element's sites in the structure's order.", "The gradients are those of the magnetic state, whose order, uneven filling of the orbitals or slight distortion can give a site a gradient or an asymmetry that the structure's symmetry forbids. Where it makes a site's atoms differ, the largest is given. An NQR line leaves out the hyperfine field of that order, which would split it.", "The remaining notes are on the crystal's structure and ground state.", "r²SCAN puts the magnetic metals Cr, Fe and Co too low in energy beside many of their compounds, so one that has been made can seem unstable, most of all where that element is among its competing phases.", "r²SCAN can give a metal moments that are too large, or that the real one lacks, and can choose the wrong order."], "caution": "Some of these results are doubtful; see the notes after them.", "structure": {"cell": {"a": 3.01, "b": 4.163, "c": 16.368}, "sites": [["V", "4i", 0, 0, 0.2577], ["Fe", "2a", 0, 0, 0], ["Fe", "4j", 0.5, 0, 0.372], ["Al", "2c", 0.5, 0.5, 0], ["Al", "4j", 0.5, 0, 0.1211]], "relaxed_in": "r²SCAN", "starting_structure": "a calculated one from the Alexandria database"}, "values": {"sites": {"V": {"Vzz_1e21_V_per_m2": 2.93, "asymmetry": 0.67, "isotope": "51V", "quadrupole_coupling_size_MHz": 3.68, "highest_NQR_line_MHz": 0.752}, "Fe1": {"Vzz_1e21_V_per_m2": -3.97, "asymmetry": 0.2}, "Fe2": {"Vzz_1e21_V_per_m2": 3.78, "asymmetry": 0.19}, "Al1": {"Vzz_1e21_V_per_m2": -0.45, "asymmetry": 0.27, "Vzz_axis": "along b", "isotope": "27Al", "quadrupole_coupling_size_MHz": 1.59, "highest_NQR_line_MHz": 0.471}, "Al2": {"Vzz_1e21_V_per_m2": 0.79, "asymmetry": 0.83, "Vzz_axis": "along a", "isotope": "27Al", "quadrupole_coupling_size_MHz": 2.79, "highest_NQR_line_MHz": 0.759}}}, "ground_state": {"method": "r²SCAN", "program": "dft", "energy_above_hull_meV_per_atom": 64, "magnetic_order": "antiferromagnetic"}, "notes_on_the_results": {"notes": ["By Löwdin's projections, Al1's p orbital along the axis of Vzz holds 0.84 electrons, and the two across it 0.85 each on average; Al2's p orbital along the axis of Vzz holds 0.81 electrons, and the two across it 0.89 each on average. These counts move charge from anions to cations, so they compare only between sites with like neighbours, and to about 0.03 electron. In our tests an imbalance of under 0.2 electron followed the gradient poorly.", "At V, Fe1 and Fe2, a coarser mesh of k-points may change the gradient by up to a quarter, or by 0.04 × 10²¹ V/m² where it is small.", "Where the asymmetry is near 1, Vzz's sign and axis say little."]}, "run_times": {"this_property": ["r²SCAN single point with electric field gradients, 2 runs (16 atoms, spin-polarised): 32 s (924 k-points) and 33 s (432 k-points) on 16 vCPUs (AMD EPYC).", "r²SCAN single point (16 atoms, 432 k-points, spin-polarised): 25 s on 16 vCPUs (AMD EPYC).", "Together these used 24 vCPU-minutes."]}}